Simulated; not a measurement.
{"formula": "Fe2MnAl", "space_group": "P4mm", "property": "magnetic ground state among collinear orders", "method": {"name": "r²SCAN", "program": "dft", "known_error": "On metals of V to Ni other than oxides and halides in our tests, it told rightly whether a magnet has a net moment or is an antiferromagnet in 82 of 96, made strong magnets' net moments 14% too large on average, and gave moments to 13 of 22 that have no magnetic order. Its competing phases and elements may have used any of our builds. Put on one zero, their energies agreed within 0.13 meV per atom in nine of ten, but about one magnetic run in fifty ended in another state."}, "notes": ["The moments are spins alone, and a site's is that within a sphere whose radius is about 0.4 of its atom's shortest bond.", "A label such as Fe1 counts that element's sites, in the structure's order.", "Moments that are too large can reverse the polarisation's sign, as they do in iron.", "r²SCAN puts the magnetic metals Cr, Fe and Co too low in energy beside many of their compounds, so one that has been made can seem unstable, most of all where that element is among its competing phases.", "In our tests r²SCAN made most magnetic metals' net moments too large, a few by over half. A weak moment can be several times too large, and even a large one may not be real."], "caution": "Some of these results are doubtful; see the notes after them.", "structure": {"cell": {"a": 2.992, "c": 5.7}, "sites": [["Fe", "1a", 0, 0, 0], ["Fe", "1b", 0.5, 0.5, 0.2207], ["Mn", "1a", 0, 0, 0.4742], ["Al", "1b", 0.5, 0.5, 0.7486]], "relaxed_in": "r²SCAN", "starting_structure": "a calculated one from the Alexandria database"}, "values": {"magnetic_order": "ferromagnetic", "kind_of_order_is_decided_in_this_method": true, "net_moment_μB_per_formula_unit": 8.28, "magnetisation_T": 1.89, "site_moments_μB": {"Fe1": 2.56, "Fe2": 2.73, "Mn": 3.33, "Al": -0.13}, "spin_polarisation_at_fermi_level_percent": -46, "list_of_orders": [{"order": "parallel spins", "energy_meV_per_magnetic_atom": 0}, {"order": "spins opposed in none of the Fe1–Fe2 pairs at 2.46 Å, none of the Fe2–Mn pairs at 2.56 Å and all of the Fe1–Mn pairs at 3.00 Å", "energy_meV_per_magnetic_atom": 23}, {"order": "spins opposed in none of the Fe1–Fe2 pairs at 2.46 Å, all of the Fe2–Mn pairs at 2.56 Å and none of the Fe1–Mn pairs at 3.00 Å", "energy_meV_per_magnetic_atom": 78}, {"order": "Fe opposed to Mn (spins opposed in none of the Fe1–Fe2 pairs at 2.46 Å, all of the Fe2–Mn pairs at 2.56 Å and all of the Fe1–Mn pairs at 3.00 Å)", "energy_meV_per_magnetic_atom": 106}, {"order": "spins opposed in all of the Fe1–Fe2 pairs at 2.46 Å, none of the Fe2–Mn pairs at 2.56 Å and none of the Fe1–Mn pairs at 3.00 Å", "energy_meV_per_magnetic_atom": 280}]}, "measured": ["Measured on MnFe2Al (Fm-3m): saturation moment per atom 0.3425 μB (2 K, spontaneous magnetization).", "Measured on AlFe2Mn (Fm-3m): saturation moment per atom 0.295 μB (spontaneous magnetisation).", "Measured on Fe2MnAl (L21): saturation moment per atom 0.395 μB (spontaneous magnetisation at 4.2 or 5 K).", "Measured on MnAlFe2 (Fm-3m): saturation moment per atom 0.395 μB (magnetization)."], "ground_state": {"method": "r²SCAN", "program": "dft", "energy_above_hull_meV_per_atom": 51}, "notes_on_the_results": {"notes": ["By their coarse meshes of k-points, the list's energies can be several meV off.", "The polarisation is averaged over about 0.1 eV, and is negative since it favours the minority spin.", "Another structure of this formula, one from the Materials Project in space group F-43m, lies 37 meV per atom below the crystal.", "This is the lowest state found from 16 collinear starts. The list's distances and energies, per Fe or Mn atom, are from rougher runs with fewer k-points, on the structure relaxed from parallel spins. With the two compared states relaxed and with the full k-points, the best other state lies 23 meV per Fe or Mn atom higher. The list leaves out further states, from +88 up."]}}